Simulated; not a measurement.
{"formula": "FrCu2F6", "space_group": "I4_1/amd", "property": "magnetic ordering temperature, exchange couplings and magnons", "method": {"name": "r²SCAN linear response, with a classical Monte Carlo", "program": "The DFT code and UppASD 6.0.2", "known_error": "Our tests had too few crystals with such spins to give its error, but a weak ferromagnet's temperature can be over ten times too high."}, "notes": ["These values belong to the calculated collinear order, which may well not be the real one, and another order would have others.", "The spins are turned slightly, with all the electrons free to relax, and the energy is mapped on E = −Σ J e·e over pairs of unit vectors, so a positive J favours parallel spins.", "The response is on a k-mesh of 343 points, with 192 empty bands and a smearing of 0.1 eV.", "The Curie–Weiss temperature is much rougher than an ordering temperature, and can have the wrong sign where couplings compete.", "An element's sites are numbered as they come in the structure.", "The values leave out spin–orbit coupling.", "The remaining notes are on the crystal's structure and ground state.", "Nearly all the compounds of Fr from which the hull is built are copies of like elements' compounds, so a missing competing phase is likelier than usual.", "Without a U, r²SCAN can turn an insulating oxide or halide with moments into a metal.", "r²SCAN can give a metal moments that are too large, or that the real one lacks, and can choose the wrong order."], "caution": "Some of these results are doubtful; see the notes after them.", "structure": {"origin_choice": 2, "cell": {"a": 7.215, "c": 10.348}, "sites": [["Fr", "4a", 0, 0.75, 0.125], ["Cu", "8d", 0, 0, 0.5], ["F", "8e", 0, 0.25, 0.1866], ["F", "16g", 0.3086, 0.5586, 0.875]], "relaxed_in": "r²SCAN", "starting_structure": "a guess, made by putting other elements into another crystal's structure, with its cell estimated from like compounds, by learned potentials and a fit to DFT's volumes"}, "values": {"neel_temperature_K": null}, "ground_state": {"method": "r²SCAN", "program": "dft", "energy_above_hull_meV_per_atom": 0, "magnetic_order": "antiferromagnetic"}, "notes_on_the_results": {"notes": ["This response gave KCuF₃ over four times its measured temperature, so for a fluoride with spins on Cu none of the figures below is given as a value.", "In this calculation it is an insulator, with a gap of 0.18 eV. That is judged on a k-mesh, between whose points so narrow a gap may close. Its spins are Cu 1.34 μB, with what they induce around them. The moment on F2 (0.10 μB) counts as induced, and not as a spin.", "The chief couplings in meV, each with the first atom's number of such neighbours and how their spins lie: Cu–Cu −18.6 (2 at 3.61 Å, opposed), −18.7 (2 at 3.63 Å, opposed), +12.7 (2 at 3.63 Å, parallel), −0.45 (8 at 6.26 Å, half opposed), −0.43 (4 at 6.31 Å, opposed), +0.9 (2 at 7.21 Å, parallel), +0.1 (2 at 7.21 Å, parallel), +0.9 (2 at 7.27 Å, parallel), −0.8 (2 at 7.27 Å, parallel), +0.1 (4 at 7.27 Å, parallel).", "All of one atom's couplings add up to: Cu +105 meV. In such a sum each counts as positive where it favours this order. The model fades them out between 7 and 14 Å, and each sum is of the faded ones, though the chief couplings are given whole. Pairs that the crystal's symmetry relates have different couplings in this order, which no Heisenberg model on a rigid lattice would give. One cause may be that the order strains the cell, so that the pairs' lengths differ from those listed by up to 0.05 Å. The couplings are therefore averaged for all but the magnons, and then add up to: Cu +41.7 meV. In the model, parallel spins lie 46 meV per spin above this order, with the structure held.", "This order isn't quite stable in the model, but cooling it in UppASD finds nothing that is lower by a thousandth of its energy.", "In a classical Monte Carlo (UppASD) it orders at 51 K, against 161 K in mean field. The Curie–Weiss temperature is −197 K for these classical spins, and would be (S + 1)/S times that for quantum spins S with the same magnons.", "Magnons, by UppASD's linear spin-wave theory without anisotropy: their band is 206 meV wide, and long waves travel at 48 km/s. The highest magnons lie above this calculation's gap of about 0.18 eV, though the theory assumes that they lie far below the electrons' own excitations. So their bandwidth may be far too high.", "The remaining notes are on the crystal's structure and ground state.", "In its magnetic order, a distortion strains the crystal by up to 1.5% and shifts atoms by up to 0.03 Å, which is averaged out in the structure that is given."]}, "run_times": {"this_property": ["r²SCAN single point (18 atoms, 60 k-points, spin-polarised, light settings): 13 s on 16 vCPUs (Intel Xeon).", "r²SCAN single point with exchange couplings (18 atoms, 7×7×7 k-mesh, spin-polarised): 69 min on 16 vCPUs (Intel Xeon).", "UppASD, classical Heisenberg Monte Carlo temperature scan with the model's ground state and spin waves (4 spins and 340 couplings per cell, supercells of some thousands of spins): 19 s on 16 vCPUs (Intel Xeon).", "Together these used 19 vCPU-hours."]}}